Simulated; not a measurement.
{"formula": "SrNiRhSi2", "space_group": "I-4m2", "property": "orbital make-up of the electronic states", "method": {"name": "r²SCAN, with Löwdin's projections of the states", "program": "our DFT code", "known_error": "In our tests on 61 crystals, our DFT code and VASP agreed within 0.05 eV on a centre and 1 point on a share nine times in ten, but another choice of orbitals often changes a share by 10 to 60% of itself, and typically moves a centre by 0.1 eV, or by 0.3 for an early metal's d and 0.7 for a metal's p."}, "notes": ["Our DFT code projects the states on free atoms' orbitals, made orthogonal by Löwdin's method, and our own script averages over energy, so counts and shares are approximate.", "A shell's centre is the mean energy of the middle 80% of its filled states, over all its element's atoms, and its marks are the means around their 10% and 90% points. Its count includes its share of the bonds, so a formally empty shell has one too.", "Energies are from the Fermi level, and states are counted down to −12 eV, or −17 for Si 3p. A shell may have gaps between its marks, so its centre is a mean and needn't be a level. Weight in a distant band can pull a mark far out, and the centre too.", "Densities of states are of both spins, and are converged to about 5%, except beside narrow peaks and in dips. Those at the Fermi level are averaged over about 0.1 eV, so beside a steep edge they take in its tail.", "The rest of the states lies in shells that aren't named, such as most elements' outer s, or in no orbital, as between the atoms. Most metals' empty p shells aren't projected on, so their neighbours' counts and shares take in part of that weight.", "The empty d shell of Sr is projected on for the shares, and not for the counts.", "The d shell of Sr is wide enough to take in part of the neighbours' states, so its weight at the Fermi level can be too high."], "caution": "The crystal's structure or ground state is in some doubt; see the notes after the results.", "values": {"filled_shells": {"Ni 3d": {"electrons_per_atom": 8.9, "centre_eV": -2.38, "lower_mark_eV": -3.7, "upper_mark_eV": -1.3}, "Rh 4d": {"electrons_per_atom": 8.5, "centre_eV": -3.4, "lower_mark_eV": -5.4, "upper_mark_eV": -1.5}, "Si 3p": {"electrons_per_atom": 3.1, "centre_eV": -3.37, "lower_mark_eV": -5.6, "upper_mark_eV": -0.7}}, "states_at_the_fermi_level_per_eV_per_atom": 0.65, "mean_states_per_eV_per_atom_in_ranges_from_the_fermi_level": {"−1.5 to 0 eV": 0.46, "−0.3 to 0 eV": 0.61, "0 to 0.3 eV": 0.62, "0 to 1.5 eV": 0.48}, "shares_at_the_fermi_level_percent": {"Ni 3d": 28, "Si 3p": 26, "Rh 4d": 23, "Sr 4d": 13, "the rest": 10}, "states_at_the_fermi_level_per_eV_per_atom_of_its_element": {"Sr 4d": 0.41, "Ni 3d": 0.92, "Rh 4d": 0.75, "Si 3p": 0.43}}, "structure": {"cell": {"a": 4.08, "c": 10.391}, "sites": [["Sr", "2a", 0, 0, 0], ["Ni", "2c", 0, 0.5, 0.25], ["Rh", "2d", 0, 0.5, 0.75], ["Si", "4e", 0, 0, 0.3633]], "relaxed_in": "r²SCAN", "starting_structure": "a calculated one from the Alexandria database"}, "ground_state": {"method": "r²SCAN", "program": "our DFT code", "energy_above_hull_meV_per_atom": 58, "magnetic_order": "ferromagnetic", "kind_of_order_is_decided_in_this_method": false}, "notes_on_the_results": {"notes": ["Within 1.5 eV of the Fermi level the density of states, per eV and atom and averaged over about 0.1 eV, is highest (0.65) at the Fermi level. Within 1.5 eV of the Fermi level it is lowest (0.28) at the upper end of that range.", "The remaining notes are on the crystal's structure and ground state.", "The magnetic order is undecided, since the lowest states are too close to rank with confidence. DFT often gives a metal weak moments that the real one lacks, so this one's may not be real."]}, "run_times": {"this_property": ["Our DFT code, r²SCAN single point with density of states, 6 runs (10 atoms, 2,601-point k-mesh for the density of states, spin-polarised): from 5.5 min to 6.6 min (both of those: 405 k-points) on 16 vCPUs (AMD EPYC), summing to 36 min.", "Of these, the runs added for the analysis of the shells (methods run: r²SCAN) used 4.8 vCPU-hours.", "Of these, the runs added for the analysis of the Fermi level (methods run: r²SCAN) used 4.8 vCPU-hours.", "A calculation may also rest on runs that weren't added for it."]}}